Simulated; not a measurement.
{"formula": "Ba2Nd2Cu2Ti2O11", "space_group": "P4/mmm", "property": "a calculation that gave no result", "of": {"calculation": "a slab", "settings": {"faces": 3, "most_electrons": 3000, "hybrid_electrons": 1200, "states": true, "thickness": 12, "hybrid": true}, "face": "(1 0 0)"}, "method": {"name": "a slab, for the crystal as relaxed in r²SCAN", "program": "our DFT code"}, "notes": ["The remaining notes are on the crystal's structure and ground state.", "Nd is calculated as trivalent, with its 4f electrons held in the core, so their moment and levels are left out. Its PAW file is pslibrary's, regenerated with an added f projector that was set by agreement with VASP.", "r²SCAN can choose the wrong magnetic order, or give one to a crystal that really has none."], "caution": "Some of these results are doubtful; see the notes after them.", "structure": {"cell": {"a": 3.907, "c": 15.822}, "sites": [["Ba", "2g", 0, 0, 0.2665], ["Nd", "1a", 0, 0, 0], ["Nd", "1b", 0, 0, 0.5], ["Cu", "2h", 0.5, 0.5, 0.3929], ["Ti", "2h", 0.5, 0.5, 0.1265], ["O", "1c", 0.5, 0.5, 0], ["O", "2h", 0.5, 0.5, 0.243], ["O", "4i", 0, 0.5, 0.1134], ["O", "4i", 0, 0.5, 0.4032]], "relaxed_in": "r²SCAN", "starting_structure": "a measured one from the Crystallography Open Database"}, "ground_state": {"method": "r²SCAN", "program": "our DFT code", "energy_above_hull_meV_per_atom": 0, "magnetic_order_without_4f_moments": "antiferromagnetic"}, "notes_on_the_results": {"notes": ["Those differ slightly, which adds to the error of any difference between the runs, and can by itself fail a check.", "The slab of (1 0 0) gave no values. A run needed more time or memory than it was given.", "The remaining notes are on the crystal's structure and ground state.", "Without a U, the gap in r²SCAN of a compound with moments on an open d shell can be several times too narrow."]}, "run_times": {"this_calculation": ["The learned potential PET-OMat, first guess at the structure, which DFT may not use (38 atoms): 8 s on 4 vCPUs (Intel Xeon).", "The learned potential PET-OMat, screening and relaxations of candidate slabs, 8 runs: from 8 s (at most 96 atoms) to 9.1 min (at most 200 atoms, 8 faces) on 16 vCPUs, summing to 24 min.", "Our DFT code, r²SCAN relaxation in a fixed cell, 6 runs (spin-polarised, cell with vacuum): from 2.8 min (114 atoms, 6 k-points, 7 steps) to 9.3 min (114 atoms, 21 k-points, 8 steps) on 16 vCPUs, summing to 34 min.", "Our DFT code, r²SCAN single point, 16 runs (spin-polarised): from 35 s (38 atoms, 108 k-points) to 62 min (190 atoms, 8 k-points, cell with vacuum) on 16 vCPUs, summing to 2.3 h.", "Our DFT code, r²SCAN single point, 2 runs (190 atoms, 28 k-points, spin-polarised, cell with vacuum): 58 to 60 min each on 32 vCPUs (Intel Xeon).", "Our DFT code, HSE06 single point with band energies (38 atoms, 16 k-points, bands at 3 k-points, spin-polarised): 7.2 min on 32 vCPUs (AMD EPYC).", "Our DFT code, r²SCAN single point with band energies (38 atoms, 16 k-points, bands at 1 k-point, spin-polarised): 34 s on 4 vCPUs (AMD EPYC).", "Our DFT code, r²SCAN single point with band energies, 2 runs (spin-polarised): 18 s (38 atoms, 36 k-points, bands at 1 k-point) and 25 min (190 atoms, 8 k-points, bands at 17 k-points, cell with vacuum) on 16 vCPUs.", "Our DFT code, HSE06 single point, unfinished (76 atoms, 8 k-points, spin-polarised, cell with vacuum): 5.0 h on 32 vCPUs (Intel Xeon).", "Our DFT code, r²SCAN single point (190 atoms, 8 k-points, spin-polarised, cell with vacuum): 46 min on 32 vCPUs (AMD EPYC).", "Our DFT code, r²SCAN single point, with its SCF unconverged, 2 runs (190 atoms, 28 k-points, spin-polarised, cell with vacuum): 4.4 to 7.9 h each on 32 vCPUs (Intel Xeon).", "Our DFT code, r²SCAN single point, out of memory (190 atoms, 28 k-points, spin-polarised, cell with vacuum): 3 s on 32 vCPUs (Intel Xeon).", "Our DFT code, HSE06 single point, with its SCF unconverged, 2 runs (114 atoms, 3 k-points, spin-polarised, cell with vacuum): 46 to 65 min each on 32 vCPUs (Intel Xeon).", "Together these used 761 vCPU-hours."]}}